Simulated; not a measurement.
{"formula": "Mg4In15Sn", "space_group": "P4/mmm", "property": "orbital make-up of the electronic states", "method": {"name": "r²SCAN, with Löwdin's projections of the states", "program": "our DFT code", "known_error": "In our tests on 61 crystals, our DFT code and VASP agreed within 0.05 eV on a centre and 1 point on a share nine times in ten, but another choice of orbitals often changes a share by 10 to 60% of itself, and typically moves a centre by 0.1 eV, or by 0.3 for an early metal's d and 0.7 for a metal's p."}, "notes": ["Our DFT code projects the states on free atoms' orbitals, made orthogonal by Löwdin's method, and our own script averages over energy, so counts and shares are approximate.", "A shell's centre is the mean energy of the middle 80% of its filled states, over all its element's atoms, and its marks are the means around their 10% and 90% points. Its count includes its share of the bonds, so a formally empty shell has one too.", "Energies are from the Fermi level, and states are counted down to −17 eV. A shell may have gaps between its marks, so its centre is a mean and needn't be a level. Weight in a distant band can pull a mark far out, and the centre too.", "Densities of states are of both spins, and are converged to about 5%, except beside narrow peaks and in dips. Those at the Fermi level are averaged over about 0.1 eV, so beside a steep edge they take in its tail.", "The rest of the states lies in shells that aren't named, such as most elements' outer s, or in no orbital, as between the atoms. Most metals' empty p shells aren't projected on, so their neighbours' counts and shares take in part of that weight.", "These states are calculated without spin–orbit coupling, which would split In 5p and Sn 5p."], "structure": {"cell": {"a": 4.593, "c": 23.488}, "sites": [["Mg", "2g", 0, 0, 0.2059], ["Mg", "2g", 0, 0, 0.4019], ["In", "1c", 0.5, 0.5, 0], ["In", "2e", 0, 0.5, 0.5], ["In", "2h", 0.5, 0.5, 0.2053], ["In", "2h", 0.5, 0.5, 0.4018], ["In", "4i", 0, 0.5, 0.1065], ["In", "4i", 0, 0.5, 0.3038], ["Sn", "1a", 0, 0, 0]], "relaxed_in": "r²SCAN", "starting_structure": "a calculated one from the Alexandria database"}, "values": {"filled_shells": {"In 5s": {"electrons_per_atom": 1.3, "centre_eV": -4.84, "lower_mark_eV": -8.6, "upper_mark_eV": -1.0}, "In 5p": {"electrons_per_atom": 2.0, "centre_eV": -3.5, "lower_mark_eV": -7.8, "upper_mark_eV": -0.6}, "Sn 5s": {"electrons_per_atom": 1.6, "centre_eV": -6.36, "lower_mark_eV": -9.5, "upper_mark_eV": -1.7}, "Sn 5p": {"electrons_per_atom": 2.2, "centre_eV": -3.21, "lower_mark_eV": -7.3, "upper_mark_eV": -0.6}}, "states_at_the_fermi_level_per_eV_per_atom": 0.36, "mean_states_per_eV_per_atom_in_ranges_from_the_fermi_level": {"−1.5 to 0 eV": 0.4, "−0.3 to 0 eV": 0.4, "0 to 0.3 eV": 0.4, "0 to 1.5 eV": 0.44}, "shares_at_the_fermi_level_percent": {"In 5p": 57, "In 5s": 25, "Sn 5p": 5, "Sn 5s": 1, "the rest": 11}, "states_at_the_fermi_level_per_eV_per_atom_of_its_element": {"In 5s": 0.12, "In 5p": 0.28, "Sn 5s": 0.087, "Sn 5p": 0.37}}, "ground_state": {"method": "r²SCAN", "program": "our DFT code", "energy_above_hull_meV_per_atom": 43, "magnetic_order": "none"}, "notes_on_the_results": {"notes": ["Within 1.5 eV of the Fermi level the density of states, per eV and atom and averaged over about 0.1 eV, is highest (0.50) at +0.65 eV. Within 1.5 eV of the Fermi level it is lowest (0.35) at −1.45 eV."]}, "run_times": {"this_property": ["Our DFT code, r²SCAN single point with density of states (20 atoms, 192 k-points, 588-point k-mesh for the density of states): 51 s on 16 vCPUs (AMD EPYC)."]}}